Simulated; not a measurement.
{"formula": "Fe4Ni7Pt", "space_group": "P-1", "property": "electric field gradients and quadrupole couplings", "method": {"name": "r²SCAN", "program": "our DFT code", "known_error": "These runs use our DFT code's usual PAW data, as the ground state did."}, "notes": ["The gradients are for atoms at rest. Vzz is the tensor's principal value of largest size. A coupling is the size of eQVzz/h, for the isotope's tabulated quadrupole moment Q (Stone, IAEA, INDC(NDS)-0833, 2021). A site's number counts its element's sites in the structure's order.", "Spin–orbit coupling is left out, which can move the gradients at and beside Pt. In our tests it moved some heavy elements' by next to nothing, and Bi's in Bi₂Se₃ by over half.", "We haven't compared a gradient at Pt with measurement, so the known error doesn't cover it.", "The gradients are those of the magnetic state, whose order, uneven filling of the orbitals or slight distortion can give a site a gradient or an asymmetry that the structure's symmetry forbids. Where it makes a site's atoms differ, the largest is given. An NQR line leaves out the hyperfine field of that order, which would split it.", "The remaining notes are on the crystal's structure and ground state.", "r²SCAN puts the magnetic metals Cr, Fe and Co too low in energy beside many of their compounds, so one that has been made can seem unstable, most of all where that element is among its competing phases.", "r²SCAN can give a metal moments that are too large, or that the real one lacks, and can choose the wrong order."], "caution": "Some of these results are doubtful; see the notes after them.", "structure": {"cell": {"a": 4.414, "b": 5.048, "c": 6.635, "alpha": 100.66, "beta": 108.09, "gamma": 90.43}, "sites": [["Fe", "2i", 0.18, 0.9252, 0.6703], ["Fe", "2i", 0.3271, 0.334, 0.337], ["Ni", "1a", 0, 0, 0], ["Ni", "2i", 0.1688, 0.4156, 0.6581], ["Ni", "2i", 0.3302, 0.8383, 0.339], ["Ni", "2i", 0.5, 0.7543, 0.9963], ["Pt", "1c", 0, 0.5, 0]], "relaxed_in": "r²SCAN", "starting_structure": "a calculated one from the Alexandria database"}, "values": {"sites": {"Fe1": {"Vzz_1e21_V_per_m2": -1.73, "asymmetry": 0.91}, "Fe2": {"Vzz_1e21_V_per_m2": -1.28, "asymmetry": 0.93}, "Ni1": {"Vzz_1e21_V_per_m2": -1.62, "asymmetry": 0.11, "isotope": "61Ni", "quadrupole_coupling_size_MHz": 6.36, "highest_NQR_line_MHz": 3.19}, "Ni2": {"Vzz_1e21_V_per_m2": 0.9, "asymmetry": 0.61, "isotope": "61Ni", "quadrupole_coupling_size_MHz": 3.51, "highest_NQR_line_MHz": 1.86}, "Ni3": {"Vzz_1e21_V_per_m2": -0.45, "asymmetry": 0.92, "isotope": "61Ni", "quadrupole_coupling_size_MHz": 1.77, "highest_NQR_line_MHz": 1.0}, "Ni4": {"Vzz_1e21_V_per_m2": -1.04, "asymmetry": 0.79, "isotope": "61Ni", "quadrupole_coupling_size_MHz": 4.08, "highest_NQR_line_MHz": 2.24}, "Pt": {"Vzz_1e21_V_per_m2": -2.07, "asymmetry": 0.41, "Vzz_axis": "at 27° to its shortest bond (to Ni)"}}}, "ground_state": {"method": "r²SCAN", "program": "our DFT code", "energy_above_hull_meV_per_atom": 75, "magnetic_order": "ferromagnetic"}, "notes_on_the_results": {"notes": ["At Pt, a coarser mesh of k-points changes the gradient by 11%.", "By Löwdin's projections in our DFT code, Pt's d orbitals hold 9.06 electrons, and dxy + dx²−y² − (dxz + dyz)/2 − dz² is +0.01, with z along the axis of Vzz. These counts move charge from anions to cations, so they compare only between sites with like neighbours, and to about 0.03 electron. A positive imbalance makes Vzz more positive, but uneven p orbitals, which aren't counted, often outweigh it.", "The gradient at Pt is what is left of large parts that cancel.", "The gradient at Ni1, Ni2, Ni3 and Ni4 is less sure than the known error says. In our repeats of gradients over 0.3 × 10²¹ V/m² that passed our other checks, our DFT code's and VASP's sizes differed by over a quarter at 17 of 48 sites of Ni, against 4% of the sites of most other elements.", "At Fe1, Fe2, Ni1, Ni2, Ni3 and Ni4, a coarser mesh of k-points may change the gradient by up to a quarter, or by 0.04 × 10²¹ V/m² where it is small.", "Where the asymmetry is near 1, Vzz's sign and axis say little."]}, "run_times": {"this_property": ["Our DFT code, r²SCAN single point with electric field gradients (12 atoms, 1,512 k-points, spin-polarised): 7.2 min on 16 vCPUs (Intel Xeon).", "Our DFT code, r²SCAN single point with electric field gradients on a coarser k-mesh as a check (12 atoms, 700 k-points, spin-polarised): 3.8 min on 16 vCPUs (Intel Xeon).", "Our DFT code, r²SCAN single point (12 atoms, 700 k-points, spin-polarised): 4.7 min on 16 vCPUs (Intel Xeon).", "Together these used 4.2 vCPU-hours."]}}